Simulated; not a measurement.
{"formula": "K2LiPaO4", "space_group": "P2/m", "property": "relaxed structure and formation energy", "method": {"name": "r²SCAN", "program": "dft", "known_error": "On compounds of Pa to Cm in our tests, with or without rVV10, it missed over 50 measured formation enthalpies by 0.07 to 0.08 eV per atom and 147 volumes by 2.2% on average. Its competing phases and elements may have used any of our builds. Put on one zero, their energies agreed within 0.13 meV per atom in nine of ten, but about one magnetic run in fifty ended in another state."}, "notes": ["A learned potential took the relaxation's first steps, and DFT finished it. No distortion of lower symmetry was looked for, except any that an order of spins or orbitals brings, so the crystal may be unstable against one.", "The values with spin–orbit coupling rest on a further run, with no atom moved. All the others leave it out. With Pa to Cm we haven't tested the coupling's effect on the formation energy against measurement, and it can differ much between functionals and between programs.", "The hull is built from a list of measured and predicted phases of these elements, in the same method. Most of those were relaxed by a learned potential and then loosely by DFT, which in a few left the potential's cell as it was.", "In our tests the cohesive energies of Th to Cm missed by up to 1 eV per atom.", "A label such as K1 counts that element's sites, in the structure's order.", "The formation energy is relative to bcc K, bcc Li, tetragonal Pa and O₂ molecules.", "Our list of phases has no other structure of this formula, so none was compared.", "Few compounds of Pa have been made, so a missing competing phase is likelier than usual.", "Protactinium has no stable isotope, so this crystal is radioactive.", "Where empty 5f levels set the gap, that in r²SCAN can be far narrower than a hybrid functional's, and we haven't tested it against measurement.", "With spin–orbit coupling a gap in r²SCAN is usually too narrow, so it needn't be nearer the real one than the gap without."], "structure": {"cell": {"a": 5.531, "b": 3.605, "c": 6.41, "beta": 105.63}, "sites": [["K", "1a", 0, 0, 0], ["K", "1e", 0.5, 0.5, 0], ["Li", "1f", 0, 0.5, 0.5], ["Pa", "1g", 0.5, 0, 0.5], ["O", "2m", 0.2737, 0, 0.7032], ["O", "2n", 0.2759, 0.5, 0.3234]], "relaxed_in": "r²SCAN", "before_relaxation": {"source": "a calculated one from the Alexandria database", "space_group": "P2/m", "cell": {"a": 5.633, "b": 3.624, "c": 6.465, "beta": 105.46}, "sites": [["K", "1a", 0, 0, 0], ["K", "1e", 0.5, 0.5, 0], ["Li", "1f", 0, 0.5, 0.5], ["Pa", "1g", 0.5, 0, 0.5], ["O", "2m", 0.274, 0, 0.7019], ["O", "2n", 0.2802, 0.5, 0.3241]]}}, "values": {"formation_energy_eV_per_atom": -2.706, "energy_above_hull_meV_per_atom": 64, "cohesive_energy_eV_per_atom": 5.33, "band_gap_eV": 3.39, "gap_is_direct": false, "least_direct_gap_eV": 3.46, "density_g_per_cm3": 5.13, "volume_Å3_per_atom": 15.38, "magnetic_order": "none", "formation_energy_with_spin_orbit_eV_per_atom": -2.717, "band_gap_with_spin_orbit_eV": 3.25, "least_direct_gap_with_spin_orbit_eV": 3.31, "dimensions_of_bonding": 3, "is_polar": false, "nearest_neighbours_Å": {"Pa–O": 2.04, "Li–O": 2.13, "K–O": 2.67}, "neighbours": {"K1": "6 O (2 at 2.73 and 4 at 2.86 Å) [KO₆ octahedron, angles 77 to 103°]", "K2": "6 O (4 at 2.67 and 2 at 2.69 Å)", "Li": "6 O (2 at 2.13 and 4 at 2.48 Å, the nearest two 180° apart) [LiO₆ octahedron, uneven bonds, angles 82 to 98°]", "Pa": "6 O (2 at 2.04 and 4 at 2.30 Å, the nearest two 180° apart) [PaO₆ octahedron, uneven bonds, angles 77 to 103°]", "O1": "1 Pa at 2.04 Å, 2 Li at 2.48 Å and 3 K (2 at 2.67 and 1 at 2.73 Å)", "O2": "1 Li at 2.13 Å, 2 Pa at 2.30 Å and 3 K (1 at 2.69 and 2 at 2.86 Å)"}, "shortest_distances_of_other_pairs_Å": {"K–K": 3.3, "Li–Pa": 3.3, "Li–Li": 3.6, "Pa–Pa": 3.6, "K–Li": 3.63, "K–Pa": 3.63}, "lowest_mixture_of_other_formulas": [{"formula": "K3PaO4", "space_group": "P2/c", "share_of_atoms": 0.5, "formation_energy_eV_per_atom": -2.691, "structure_is_by_analogy": true}, {"formula": "KPaO3", "space_group": "Pm-3m", "share_of_atoms": 0.312, "formation_energy_eV_per_atom": -3.368, "structure_is_from": "the Materials Project"}, {"formula": "Li2O", "space_group": "Fm-3m", "share_of_atoms": 0.188, "formation_energy_eV_per_atom": -1.982, "structure_is_from": "the Materials Project"}], "energy_above_that_mixture_meV_per_atom": 64}, "notes_on_the_results": {"notes": ["Through its 6 O, Li shares edges with 2 Li and 4 Pa. Through its 6 O, Pa shares edges with 4 Li and 2 Pa. That count leaves out K.", "No moments survive from a start with parallel spins.", "The band gap is indirect, from the zone-boundary point k = (0.5, 0, −0.5) to the zone-boundary point k = (0, 0, 0.5). The least direct gap lies at the zone-boundary point k = (0.5, 0, −0.5). Here k is in the reciprocal axes of the conventional cell."]}, "run_times": {"relaxation_and_ground_state": ["The learned potential PET-MAD, first guess at the structure, which DFT may not use (8 atoms): 20 s on 4 vCPUs (AMD EPYC).", "r²SCAN single point, 3 runs (8 atoms): from 8 s (50 k-points) to 18 s (300 k-points) on 4 vCPUs (Intel Xeon), summing to 41 s.", "r²SCAN relaxation (8 atoms, 80 k-points, 6 steps): 18 s on 4 vCPUs (Intel Xeon).", "r²SCAN single point with band energies, 2 runs (8 atoms, 80 k-points): 12 s (bands at 33 k-points) and 14 s (bands at 154 k-points) on 4 vCPUs (Intel Xeon).", "r²SCAN+SOC single point with band energies (8 atoms, 50 k-points, bands at 14 k-points): 18 s on 4 vCPUs (Intel Xeon).", "r²SCAN+SOC single point with band energies (8 atoms, 50 k-points, with a search for the band edges over many further k-points): 8 s on 16 vCPUs (Intel Xeon).", "Together these used 10 vCPU-minutes."]}}